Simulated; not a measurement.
{"formula": "Na2Cl3F6", "space_group": "C2/c", "property": "band gap", "method": {"name": "HSE06, without phonons or spin–orbit coupling", "program": "dft", "known_error": "We have no test on such magnets, and in our tests on 44 magnetic insulators of 3d metals HSE06 missed the measured gap by 0.7 eV on average."}, "notes": ["The least direct gap is taken within one spin.", "HSE06's band edges were sought on its k-mesh, at points where the ground state's bands lie at or near their edges, and where its own levels pointed to a narrower gap. So a place that symmetry doesn't fix is usually taken from those bands, and is only rough.", "Coordinates of k are in the reciprocal axes of the conventional cell.", "The remaining notes are on the crystal's structure and ground state.", "r²SCAN can choose the wrong magnetic order, or give one to a crystal that really has none."], "caution": "The crystal's structure or ground state is in some doubt; see the notes after the results.", "structure": {"cell": {"a": 9.301, "b": 6.865, "c": 12.589, "beta": 105.34}, "sites": [["Na", "8f", 0.0607, 0.2482, -0.0015], ["Cl", "4e", 0, 0.0446, 0.25], ["Cl", "8f", 0.1606, 0.4261, 0.7514], ["F", "8f", 0.039, 0.0408, 0.4007], ["F", "8f", 0.1022, 0.4738, 0.6035], ["F", "8f", 0.2146, 0.3738, 0.8985]], "relaxed_in": "r²SCAN", "starting_structure": "a calculated one from the Alexandria database"}, "values": {"band_gap_eV": 0.35, "gap_type": "indirect, but nearly direct", "valence_top_at": "zone-boundary point k = (0.5, 0.5, 0)", "conduction_bottom_at": "near k = (0.52, 0.06, −0.54)", "least_direct_gap_eV": 0.36, "least_direct_gap_at": "near k = (0.52, 0.06, −0.54)", "sizes_of_the_largest_moments_within_atomic_spheres_μB": {"Cl": 0.19}}, "ground_state": {"method": "r²SCAN", "program": "dft", "energy_above_hull_meV_per_atom": 40, "band_gap_eV": 0.08, "magnetic_order": "ferromagnetic", "kind_of_order_is_decided_in_this_method": false}, "notes_on_the_results": {"notes": ["Both edges belong to the minority spin.", "The remaining notes are on the crystal's structure and ground state.", "The magnetic order is undecided, since the lowest states are too close to rank with confidence."]}, "run_times": {"this_property": ["HSE06 single point with band energies, 2 runs (22 atoms, 30 k-points, spin-polarised): 31 s (bands at 7 k-points) and 40 s (bands at 16 k-points) on 16 vCPUs (AMD EPYC)."]}}